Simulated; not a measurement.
{"formula": "SrNi2(AsO4)2", "space_group": "R-3", "property": "effective masses", "method": {"name": "r²SCAN+U without spin–orbit coupling or phonons, as the bare bands' conductivity masses, averaged over each edge's carriers at 300 K", "program": "The DFT code and BoltzTraP2 26.3.1"}, "notes": ["A carrier's mass is the harmonic mean over directions.", "The distance to the next band is the least at one k-point, among the states within 0.1 eV of the edge.", "The masses are averaged over magnetic domains.", "The moments are held in their order, which a real crystal may have lost at 300 K. Another order, even of nearly the same energy, can halve or double a heavy mass.", "These masses can depend strongly on the U, and with the same U two codes differed by a quarter in one of our tests. Real carriers in such a crystal may hop as small polarons, which are left out.", "The remaining notes are on the crystal's structure and ground state.", "In our tests on oxides of divalent Mn or Ni, the gap in r²SCAN with a U was mostly too narrow, by up to 1.8 eV.", "r²SCAN+U can choose the wrong magnetic order, or give one to a crystal that really has none."], "caution": "Some of these results are doubtful; see the notes after them.", "values": {"electron_mass_mₑ": 0.42, "electron_masses_by_direction_mₑ": {"in the ab plane": 0.4, "along c": 0.48}, "electron_density_of_states_mass_mₑ": 0.41, "effective_density_of_conduction_states_at_300_K_per_cm3": 6.7e+18, "distance_to_the_next_conduction_band_of_its_spin_eV": 0.52, "hole_mass_mₑ": 6.9, "hole_masses_by_direction_mₑ": {"in the ab plane": 8.6, "along c": 5.0}, "hole_density_of_states_mass_mₑ": 5.8, "effective_density_of_valence_states_at_300_K_per_cm3": 3.5e+20, "distance_to_the_next_valence_band_of_its_spin_eV": 0.02}, "structure": {"cell": {"a": 4.938, "c": 22.306}, "sites": [["Sr", "3a", 0, 0, 0], ["Ni", "6c", 0, 0, 0.17], ["As", "6c", 0, 0, 0.4216], ["O", "6c", 0, 0, 0.3474], ["O", "18f", 0.0113, 0.3308, 0.1123]], "relaxed_in": "r²SCAN+U (U = 2.4 eV on Ni)", "starting_structure": "a calculated one from the Open Quantum Materials Database"}, "ground_state": {"method": "r²SCAN+U", "program": "dft", "energy_above_hull_meV_per_atom": 5, "magnetic_order": "antiferromagnetic"}, "notes_on_the_results": {"notes": ["The magnetic cell is twice as large as the crystal's primitive cell. That folds the bands, so the next band can be the same one, brought from another wavevector."], "on_the_method": {"known_error": "We have no test on magnets or on bands as narrow as its holes', whose masses depend strongly on the functional and the U, and whose real carriers often hop as small polarons."}}, "run_times": {"this_property": ["r²SCAN+U single point with band energies, 5 runs (26 atoms, 128 k-points, spin-polarised): from 2.0 min (bands at 106 k-points) to 12 min (bands at 320 k-points) on 16 vCPUs (AMD EPYC), summing to 25 min.", "BoltzTraP2, band interpolation and Boltzmann transport (26 atoms, 14 bands, 586 irreducible k-points): 13 s on 4 vCPUs (Intel Xeon).", "Together these used 6.7 vCPU-hours."]}}